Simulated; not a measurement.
{"material": "amorphous Zr₀.₇Si₀.₃O₂ on 4H-SiC", "family": "amorphous insulators on GaN and silicon carbide", "design": {"channel": "4H-SiC", "host": "Zr", "guest": "Si", "share": 0.3, "nitrogen": 0}, "what": "one periodic stack of amorphous Zr₀.₇Si₀.₃O₂ and 4H-SiC(0001), with two interfaces", "formula": "Zr23C120H24O78Si130", "method": "Quenched from the melt with the learned potential PET-MAD, and partly relaxed in r²SCAN with the channel's inner planes held. The barriers use this stack's line-up, HSE06 edges for the channel, and dielectric-dependent PBE0 edges for the vibrating glass. The channel is two mirrored halves, whose backs are capped with hydrogen and face each other across a gap.", "check_against_measurements": {"summary": "Barriers for holes were compared with 18 photoemission values from three groups, mostly of simple oxides on GaN. A change of insulator within one group's values was 0.63 eV off, against 1.03 eV for predicting no change, but among the metal oxides alone it was hardly better than predicting no change. Barriers for electrons failed the same check (1.6 eV off, no better than no change), and oxynitrides, the interface's own dipole and the other properties are unchecked.", "properties": {"barrier for holes": {"bar": "missed, with an error in a change of 0.63 eV, where 0.5 was allowed and predicting no change gives 1.03", "least_change_taken_as_resolved": "0.65 eV"}}, "failed": {"barrier for electrons": "an error in a change of 1.63 eV, against a bar of 0.50 and 1.60 for predicting no change"}}, "known_limit": "Against 12 measured cases on GaN and SiC, ten of this method's conduction edges were within about 0.8 eV, as often high as low. MgO's was about 3 eV too low, and that of an oxide of Al and Ti 1.5 eV too high. So a change in the barrier for electrons between insulators was no better than predicting none.", "caveats": ["By our own rule, a cell is partly crystallised if its cations' strongest Bragg peak is over half a perfect crystal's. Glassy ones have 0.15 to 0.4 of it, and some lie between.", "The hybrid's gaps of these glasses can miss those of real films by about 2 eV either way. Silica's is 9.9 eV against a measured 8.9 (Afanas'ev and Stesmans, 2000), and MgO's barriers on GaN are 2.3 eV for holes and 0.1 for electrons, against a measured 1.2 and 2.8 (Supardan and colleagues, 2019)."], "quench_ps": 13.8, "partly_crystallised": false, "strongest_bragg_peak_of_the_cations": 0.202, "barriers_ev": {"electrons": 0.996, "holes": 2.09}, "r2scan_gap_at_one_k_point_ev": 2.864, "largest_force_left_ev_angstrom": 0.109, "structure_from_learned_potential": {"lattice_angstrom": [[9.228, 5.328, 0.0], [-9.228, 5.328, 0.0], [0.0, 0.0, 45.98]], "sites_fractional": [["Si", 0.9957, 0.4956, 0.5952], ["Si", 0.1669, 0.8306, 0.599], ["Si", 0.0018, 0.9988, 0.5957], ["Si", 0.1637, 0.329, 0.5971], ["Si", 0.3305, 0.6637, 0.5967], ["Si", 0.3331, 0.1668, 0.5947], ["Si", 0.5036, 0.4967, 0.5957], ["Si", 0.6649, 0.8297, 0.5966], ["Si", 0.4998, 0.9944, 0.5961], ["Si", 0.6623, 0.3283, 0.5933], ["Si", 0.8329, 0.6679, 0.5961], ["Si", 0.8327, 0.1649, 0.5946], ["C", 0.1639, 0.6643, 0.5831], ["C", 0.3324, 0.9966, 0.5836], ["C", 0.1657, 0.1658, 0.5819], ["C", 0.3331, 0.4967, 0.584], ["C", 0.4984, 0.8282, 0.5824], ["C", 0.4987, 0.3313, 0.5807], ["C", 0.6665, 0.666, 0.582], ["C", 0.8324, 0.9969, 0.5828], ["C", 0.6652, 0.1621, 0.5815], ["C", 0.8312, 0.499, 0.5824], ["C", 0.0024, 0.8321, 0.5832], ["C", 0.9996, 0.3319, 0.582], ["Si", 0.1662, 0.6668, 0.5417], ["Si", 0.3326, 0.9987, 0.5419], ["Si", 0.1664, 0.1668, 0.5412], ["Si", 0.3332, 0.4994, 0.542], ["Si", 0.4997, 0.8321, 0.5415], ["Si", 0.4995, 0.3332, 0.5405], ["Si", 0.6665, 0.6668, 0.5412], ["Si", 0.8329, 0.9991, 0.5414], ["Si", 0.6661, 0.1654, 0.5408], ["Si", 0.8332, 0.5003, 0.5411], ["Si", 0.001, 0.8332, 0.5418], ["Si", 0.0003, 0.3333, 0.5411], ["C", 0.1667, 0.5, 0.5277], ["C", 0.3333, 0.8333, 0.5277], ["C", 0.1667, 1.0, 0.5277], ["C", 0.3333, 0.3333, 0.5277], ["C", 0.5, 0.6667, 0.5277], ["C", 0.5, 0.1667, 0.5277], ["C", 0.6667, 0.5, 0.5277], ["C", 0.8333, 0.8333, 0.5277], ["C", 0.6667, 1.0, 0.5277], ["C", 0.8333, 0.3333, 0.5277], ["C", 0.0, 0.6667, 0.5277], ["C", 0.0, 0.1667, 0.5277], ["Si", 0.1667, 0.5, 0.4865], ["Si", 0.3333, 0.8333, 0.4865], ["Si", 0.1667, 1.0, 0.4865], ["Si", 0.3333, 0.3333, 0.4865], ["Si", 0.5, 0.6667, 0.4865], ["Si", 0.5, 0.1667, 0.4865], ["Si", 0.6667, 0.5, 0.4865], ["Si", 0.8333, 0.8333, 0.4865], ["Si", 0.6667, 1.0, 0.4865], ["Si", 0.8333, 0.3333, 0.4865], ["Si", 0.0, 0.6667, 0.4865], ["Si", 0.0, 0.1667, 0.4865], ["C", 0.1667, 0.6667, 0.4728], ["C", 0.3333, 0.0, 0.4728], ["C", 0.1667, 0.1667, 0.4728], ["C", 0.3333, 0.5, 0.4728], ["C", 0.5, 0.8333, 0.4728], ["C", 0.5, 0.3333, 0.4728], ["C", 0.6667, 0.6667, 0.4728], ["C", 0.8333, 0.0, 0.4728], ["C", 0.6667, 0.1667, 0.4728], ["C", 0.8333, 0.5, 0.4728], ["C", 0.0, 0.8333, 0.4728], ["C", 0.0, 0.3333, 0.4728], ["Si", 0.1667, 0.6667, 0.4317], ["Si", 0.3333, 0.0, 0.4317], ["Si", 0.1667, 0.1667, 0.4317], ["Si", 0.3333, 0.5, 0.4317], ["Si", 0.5, 0.8333, 0.4317], ["Si", 0.5, 0.3333, 0.4317], ["Si", 0.6667, 0.6667, 0.4317], ["Si", 0.8333, 0.0, 0.4317], ["Si", 0.6667, 0.1667, 0.4317], ["Si", 0.8333, 0.5, 0.4317], ["Si", 0.0, 0.8333, 0.4317], ["Si", 0.0, 0.3333, 0.4317], ["C", 1.0, 0.5, 0.4182], ["C", 0.1667, 0.8333, 0.4182], ["C", 0.0, 0.0, 0.4182], ["C", 0.1667, 0.3333, 0.4182], ["C", 0.3333, 0.6667, 0.4182], ["C", 0.3333, 0.1667, 0.4182], ["C", 0.5, 0.5, 0.4182], ["C", 0.6667, 0.8333, 0.4182], ["C", 0.5, 1.0, 0.4182], ["C", 0.6667, 0.3333, 0.4182], ["C", 0.8333, 0.6667, 0.4182], ["C", 0.8333, 0.1667, 0.4182], ["Si", 1.0, 0.5, 0.377], ["Si", 0.1667, 0.8333, 0.377], ["Si", 0.0, 0.0, 0.377], ["Si", 0.1667, 0.3333, 0.377], ["Si", 0.3333, 0.6667, 0.377], ["Si", 0.3333, 0.1667, 0.377], ["Si", 0.5, 0.5, 0.377], ["Si", 0.6667, 0.8333, 0.377], ["Si", 0.5, 1.0, 0.377], ["Si", 0.6667, 0.3333, 0.377], ["Si", 0.8333, 0.6667, 0.377], ["Si", 0.8333, 0.1667, 0.377], ["C", 0.1667, 0.6667, 0.3632], ["C", 0.3333, 0.0, 0.3632], ["C", 0.1667, 0.1667, 0.3632], ["C", 0.3333, 0.5, 0.3632], ["C", 0.5, 0.8333, 0.3632], ["C", 0.5, 0.3333, 0.3632], ["C", 0.6667, 0.6667, 0.3632], ["C", 0.8333, 0.0, 0.3632], ["C", 0.6667, 0.1667, 0.3632], ["C", 0.8333, 0.5, 0.3632], ["C", 0.0, 0.8333, 0.3632], ["C", 0.0, 0.3333, 0.3632], ["H", 0.1667, 0.6667, 0.34], ["H", 0.3333, 0.0, 0.34], ["H", 0.1667, 0.1667, 0.34], ["H", 0.3333, 0.5, 0.34], ["H", 0.5, 0.8333, 0.34], ["H", 0.5, 0.3333, 0.34], ["H", 0.6667, 0.6667, 0.34], ["H", 0.8333, 0.0, 0.34], ["H", 0.6667, 0.1667, 0.34], ["H", 0.8333, 0.5, 0.34], ["H", 0.0, 0.8333, 0.34], ["H", 0.0, 0.3333, 0.34], ["Si", 0.0014, 0.5052, 0.0004], ["Si", 0.1625, 0.834, 0.0003], ["Si", 0.0008, 0.0055, 0.9992], ["Si", 0.1662, 0.3374, 0.9989], ["Si", 0.3349, 0.6767, 1.0], ["Si", 0.3318, 0.1718, 0.999], ["Si", 0.5013, 0.5083, 0.9992], ["Si", 0.667, 0.8344, 0.9997], ["Si", 0.5016, 0.002, 0.0], ["Si", 0.6704, 0.3375, 0.0011], ["Si", 0.8321, 0.6668, 0.0019], ["Si", 0.8334, 0.1697, 0.998], ["C", 0.1664, 0.6704, 0.0143], ["C", 0.3326, 0.0027, 0.0122], ["C", 0.1673, 0.1712, 0.0136], ["C", 0.3332, 0.5053, 0.0124], ["C", 0.5029, 0.8379, 0.0141], ["C", 0.5008, 0.3386, 0.0123], ["C", 0.6664, 0.6694, 0.0143], ["C", 0.8325, 0.003, 0.0127], ["C", 0.6674, 0.1687, 0.0133], ["C", 0.8351, 0.5019, 0.015], ["C", 0.9989, 0.8374, 0.0136], ["C", 0.9989, 0.3362, 0.0127], ["Si", 0.1666, 0.6671, 0.055], ["Si", 0.333, 0.0004, 0.0542], ["Si", 0.1668, 0.1675, 0.0545], ["Si", 0.3332, 0.5008, 0.0541], ["Si", 0.5008, 0.8342, 0.0549], ["Si", 0.4998, 0.3345, 0.0543], ["Si", 0.6663, 0.6671, 0.055], ["Si", 0.8331, 0.0006, 0.0542], ["Si", 0.6672, 0.1667, 0.0546], ["Si", 0.8339, 0.5, 0.0554], ["Si", 1.0, 0.8345, 0.0547], ["Si", 0.9996, 0.3335, 0.0542], ["C", 0.1667, 0.5, 0.0683], ["C", 0.3333, 0.8333, 0.0683], ["C", 0.1667, 1.0, 0.0683], ["C", 0.3333, 0.3333, 0.0683], ["C", 0.5, 0.6667, 0.0683], ["C", 0.5, 0.1667, 0.0683], ["C", 0.6667, 0.5, 0.0683], ["C", 0.8333, 0.8333, 0.0683], ["C", 0.6667, 1.0, 0.0683], ["C", 0.8333, 0.3333, 0.0683], ["C", 0.0, 0.6667, 0.0683], ["C", 0.0, 0.1667, 0.0683], ["Si", 0.1667, 0.5, 0.1095], ["Si", 0.3333, 0.8333, 0.1095], ["Si", 0.1667, 1.0, 0.1095], ["Si", 0.3333, 0.3333, 0.1095], ["Si", 0.5, 0.6667, 0.1095], ["Si", 0.5, 0.1667, 0.1095], ["Si", 0.6667, 0.5, 0.1095], ["Si", 0.8333, 0.8333, 0.1095], ["Si", 0.6667, 1.0, 0.1095], ["Si", 0.8333, 0.3333, 0.1095], ["Si", 0.0, 0.6667, 0.1095], ["Si", 0.0, 0.1667, 0.1095], ["C", 0.1667, 0.6667, 0.1232], ["C", 0.3333, 0.0, 0.1232], ["C", 0.1667, 0.1667, 0.1232], ["C", 0.3333, 0.5, 0.1232], ["C", 0.5, 0.8333, 0.1232], ["C", 0.5, 0.3333, 0.1232], ["C", 0.6667, 0.6667, 0.1232], ["C", 0.8333, 0.0, 0.1232], ["C", 0.6667, 0.1667, 0.1232], ["C", 0.8333, 0.5, 0.1232], ["C", 0.0, 0.8333, 0.1232], ["C", 0.0, 0.3333, 0.1232], ["Si", 0.1667, 0.6667, 0.1643], ["Si", 0.3333, 0.0, 0.1643], ["Si", 0.1667, 0.1667, 0.1643], ["Si", 0.3333, 0.5, 0.1643], ["Si", 0.5, 0.8333, 0.1643], ["Si", 0.5, 0.3333, 0.1643], ["Si", 0.6667, 0.6667, 0.1643], ["Si", 0.8333, 0.0, 0.1643], ["Si", 0.6667, 0.1667, 0.1643], ["Si", 0.8333, 0.5, 0.1643], ["Si", 0.0, 0.8333, 0.1643], ["Si", 0.0, 0.3333, 0.1643], ["C", 1.0, 0.5, 0.1779], ["C", 0.1667, 0.8333, 0.1779], ["C", 0.0, 0.0, 0.1779], ["C", 0.1667, 0.3333, 0.1779], ["C", 0.3333, 0.6667, 0.1779], ["C", 0.3333, 0.1667, 0.1779], ["C", 0.5, 0.5, 0.1779], ["C", 0.6667, 0.8333, 0.1779], ["C", 0.5, 1.0, 0.1779], ["C", 0.6667, 0.3333, 0.1779], ["C", 0.8333, 0.6667, 0.1779], ["C", 0.8333, 0.1667, 0.1779], ["Si", 1.0, 0.5, 0.219], ["Si", 0.1667, 0.8333, 0.219], ["Si", 0.0, 0.0, 0.219], ["Si", 0.1667, 0.3333, 0.219], ["Si", 0.3333, 0.6667, 0.219], ["Si", 0.3333, 0.1667, 0.219], ["Si", 0.5, 0.5, 0.219], ["Si", 0.6667, 0.8333, 0.219], ["Si", 0.5, 1.0, 0.219], ["Si", 0.6667, 0.3333, 0.219], ["Si", 0.8333, 0.6667, 0.219], ["Si", 0.8333, 0.1667, 0.219], ["C", 0.1667, 0.6667, 0.2328], ["C", 0.3333, 0.0, 0.2328], ["C", 0.1667, 0.1667, 0.2328], ["C", 0.3333, 0.5, 0.2328], ["C", 0.5, 0.8333, 0.2328], ["C", 0.5, 0.3333, 0.2328], ["C", 0.6667, 0.6667, 0.2328], ["C", 0.8333, 0.0, 0.2328], ["C", 0.6667, 0.1667, 0.2328], ["C", 0.8333, 0.5, 0.2328], ["C", 0.0, 0.8333, 0.2328], ["C", 0.0, 0.3333, 0.2328], ["H", 0.1667, 0.6667, 0.256], ["H", 0.3333, 0.0, 0.256], ["H", 0.1667, 0.1667, 0.256], ["H", 0.3333, 0.5, 0.256], ["H", 0.5, 0.8333, 0.256], ["H", 0.5, 0.3333, 0.256], ["H", 0.6667, 0.6667, 0.256], ["H", 0.8333, 0.0, 0.256], ["H", 0.6667, 0.1667, 0.256], ["H", 0.8333, 0.5, 0.256], ["H", 0.0, 0.8333, 0.256], ["H", 0.0, 0.3333, 0.256], ["O", 0.9825, 0.4835, 0.6318], ["O", 0.6566, 0.8165, 0.9638], ["Si", 0.3679, 0.4603, 0.8111], ["O", 0.1965, 0.8359, 0.7781], ["Zr", 0.148, 0.6118, 0.6597], ["O", 0.8197, 0.7052, 0.6931], ["Zr", 0.5286, 0.4588, 0.7478], ["O", 0.8383, 0.1719, 0.9617], ["O", 0.6137, 0.7034, 0.7416], ["Si", 0.3589, 0.1955, 0.9288], ["Si", 0.3638, 0.8626, 0.7781], ["Zr", 0.7918, 0.307, 0.66], ["O", 0.9687, 0.5052, 0.8059], ["O", 0.595, 0.1581, 0.6758], ["O", 0.3402, 0.8363, 0.8777], ["O", 0.8336, 0.0276, 0.7364], ["O", 0.2909, 0.3312, 0.8352], ["Si", 0.109, 0.813, 0.7474], ["O", 0.7067, 0.2234, 0.728], ["O", 0.327, 0.1791, 0.9637], ["O", 0.1214, 0.9554, 0.8861], ["O", 0.6199, 0.0138, 0.9108], ["O", 0.0439, 0.6379, 0.7417], ["O", 0.6807, 0.65, 0.9192], ["Zr", 0.4104, 0.7434, 0.8482], ["O", 0.1429, 0.3146, 0.6326], ["O", 0.0058, 0.9887, 0.688], ["O", 0.7766, 0.556, 0.8344], ["O", 0.0098, 0.0073, 0.6313], ["O", 0.9549, 0.6542, 0.9189], ["O", 0.0711, 0.7268, 0.8414], ["O", 0.1663, 0.8208, 0.6353], ["O", 0.2515, 0.5017, 0.7986], ["O", 0.7358, 0.5239, 0.7414], ["Si", 0.07, 0.6704, 0.9445], ["O", 0.3374, 0.7222, 0.7569], ["O", 0.97, 0.8359, 0.7477], ["Si", 0.2904, 0.427, 0.697], ["O", 0.2858, 0.5782, 0.6887], ["O", 0.8349, 0.17, 0.6306], ["O", 0.9797, 0.2843, 0.9004], ["O", 0.4624, 0.2682, 0.73], ["O", 0.245, 0.2335, 0.9122], ["O", 0.9505, 0.4222, 0.6896], ["Zr", 0.1135, 0.5374, 0.7757], ["O", 0.5088, 0.9795, 0.6311], ["Zr", 0.3036, 0.3861, 0.8761], ["Zr", 0.61, 0.1737, 0.9326], ["O", 0.3136, 0.6625, 0.6321], ["O", 0.1448, 0.8165, 0.9645], ["Zr", 0.766, 0.0291, 0.8773], ["O", 0.5277, 0.4936, 0.631], ["O", 0.513, 0.4757, 0.8763], ["O", 0.3396, 0.0989, 0.6828], ["O", 0.7792, 0.3548, 0.9103], ["O", 0.1944, 0.6994, 0.9204], ["O", 0.5127, 0.5307, 0.9631], ["Zr", 0.6073, 0.9572, 0.6657], ["O", 0.8276, 0.679, 0.6315], ["O", 0.6516, 0.3145, 0.6286], ["Zr", 0.8862, 0.2247, 0.7244], ["O", 0.8606, 0.769, 0.8735], ["O", 0.511, 0.0053, 0.9641], ["Zr", 0.8186, 0.8454, 0.7248], ["O", 0.6246, 0.786, 0.6875], ["Zr", 0.1239, 0.771, 0.8827], ["Zr", 0.7389, 0.513, 0.9336], ["Zr", 0.667, 0.6384, 0.8551], ["Si", 0.9647, 0.9398, 0.8803], ["Zr", 0.0067, 0.1748, 0.9379], ["O", 0.2194, 0.9193, 0.7224], ["O", 0.3408, 0.182, 0.6298], ["Zr", 0.6743, 0.6527, 0.6592], ["O", 0.2802, 0.5518, 0.8673], ["O", 0.4987, 0.6114, 0.8263], ["Si", 0.934, 0.5658, 0.8351], ["O", 0.0261, 0.3674, 0.7523], ["O", 0.3425, 0.7082, 0.9656], ["O", 0.007, 0.5248, 0.9643], ["O", 0.7728, 0.2076, 0.863], ["O", 0.9343, 0.0299, 0.8556], ["O", 0.4014, 0.8352, 0.8104], ["O", 0.9001, 0.9939, 0.9079], ["Zr", 0.4814, 0.0982, 0.7211], ["O", 0.3881, 0.0601, 0.9207], ["O", 0.45, 0.418, 0.7869], ["Zr", 0.0078, 0.1489, 0.66], ["Zr", 0.1464, 0.9245, 0.6783], ["O", 0.6623, 0.8234, 0.6331], ["Zr", 0.4842, 0.2827, 0.6613], ["Zr", 0.4099, 0.8382, 0.9292], ["O", 0.8244, 0.6467, 0.9672], ["Zr", 0.8677, 0.5538, 0.7096], ["O", 0.0711, 0.7081, 0.6852], ["O", 0.131, 0.2877, 0.6936], ["O", 0.9529, 0.4909, 0.8659], ["O", 0.6836, 0.339, 0.9656], ["O", 0.0038, 0.0225, 0.9641], ["O", 0.477, 0.7017, 0.9193], ["Si", 0.8785, 0.3404, 0.8846], ["O", 0.356, 0.4837, 0.7298], ["O", 0.5287, 0.3215, 0.9232], ["O", 0.8206, 0.1227, 0.681], ["O", 0.1534, 0.3299, 0.9636], ["Si", 0.5799, 0.6769, 0.9416], ["O", 0.4248, 0.4229, 0.6811], ["O", 0.7072, 0.4426, 0.6764], ["Zr", 0.4509, 0.716, 0.7214], ["O", 0.4706, 0.0053, 0.7603], ["O", 0.4661, 0.8963, 0.6999], ["O", 0.6214, 0.8299, 0.8608]]}, "structure_after_r2scan": {"lattice_angstrom": [[9.228, 5.328, 0.0], [-9.228, 5.328, 0.0], [0.0, 0.0, 45.98]], "sites_fractional": [["Si", 0.9941, 0.4937, 0.595], ["Si", 0.1664, 0.8314, 0.5984], ["Si", 0.0009, 0.9988, 0.5953], ["Si", 0.1634, 0.3292, 0.597], ["Si", 0.3347, 0.6676, 0.5968], ["Si", 0.3324, 0.1663, 0.5951], ["Si", 0.5013, 0.498, 0.5968], ["Si", 0.6659, 0.8314, 0.5965], ["Si", 0.5029, 0.9983, 0.5963], ["Si", 0.6613, 0.331, 0.5942], ["Si", 0.8337, 0.6681, 0.5961], ["Si", 0.8343, 0.1669, 0.5937], ["C", 0.1644, 0.6639, 0.5836], ["C", 0.3335, 0.9972, 0.5838], ["C", 0.166, 0.1658, 0.5819], ["C", 0.3329, 0.4985, 0.5843], ["C", 0.5004, 0.8316, 0.5825], ["C", 0.4978, 0.3328, 0.5813], ["C", 0.6662, 0.6661, 0.5826], ["C", 0.8322, 0.9978, 0.5824], ["C", 0.6662, 0.1659, 0.5817], ["C", 0.8309, 0.4991, 0.5825], ["C", 0.0021, 0.8324, 0.5829], ["C", 0.0005, 0.3328, 0.5814], ["Si", 0.1661, 0.6663, 0.5418], ["Si", 0.333, 0.9988, 0.5419], ["Si", 0.1665, 0.1668, 0.5412], ["Si", 0.3332, 0.4995, 0.5421], ["Si", 0.5001, 0.8328, 0.5414], ["Si", 0.4994, 0.3336, 0.5409], ["Si", 0.6663, 0.6666, 0.5415], ["Si", 0.8327, 0.9991, 0.5412], ["Si", 0.6662, 0.1662, 0.5409], ["Si", 0.8329, 0.5001, 0.5412], ["Si", 0.0009, 0.8332, 0.5416], ["Si", 0.0005, 0.3335, 0.5408], ["C", 0.1667, 0.5, 0.5277], ["C", 0.3333, 0.8333, 0.5277], ["C", 0.1667, 1.0, 0.5277], ["C", 0.3333, 0.3333, 0.5277], ["C", 0.5, 0.6667, 0.5277], ["C", 0.5, 0.1667, 0.5277], ["C", 0.6667, 0.5, 0.5277], ["C", 0.8333, 0.8333, 0.5277], ["C", 0.6667, 1.0, 0.5277], ["C", 0.8333, 0.3333, 0.5277], ["C", 0.0, 0.6667, 0.5277], ["C", 0.0, 0.1667, 0.5277], ["Si", 0.1667, 0.5, 0.4865], ["Si", 0.3333, 0.8333, 0.4865], ["Si", 0.1667, 1.0, 0.4865], ["Si", 0.3333, 0.3333, 0.4865], ["Si", 0.5, 0.6667, 0.4865], ["Si", 0.5, 0.1667, 0.4865], ["Si", 0.6667, 0.5, 0.4865], ["Si", 0.8333, 0.8333, 0.4865], ["Si", 0.6667, 1.0, 0.4865], ["Si", 0.8333, 0.3333, 0.4865], ["Si", 0.0, 0.6667, 0.4865], ["Si", 0.0, 0.1667, 0.4865], ["C", 0.1667, 0.6667, 0.4728], ["C", 0.3333, 0.0, 0.4728], ["C", 0.1667, 0.1667, 0.4728], ["C", 0.3333, 0.5, 0.4728], ["C", 0.5, 0.8333, 0.4728], ["C", 0.5, 0.3333, 0.4728], ["C", 0.6667, 0.6667, 0.4728], ["C", 0.8333, 0.0, 0.4728], ["C", 0.6667, 0.1667, 0.4728], ["C", 0.8333, 0.5, 0.4728], ["C", 0.0, 0.8333, 0.4728], ["C", 0.0, 0.3333, 0.4728], ["Si", 0.1667, 0.6667, 0.4317], ["Si", 0.3333, 0.0, 0.4317], ["Si", 0.1667, 0.1667, 0.4317], ["Si", 0.3333, 0.5, 0.4317], ["Si", 0.5, 0.8333, 0.4317], ["Si", 0.5, 0.3333, 0.4317], ["Si", 0.6667, 0.6667, 0.4317], ["Si", 0.8333, 0.0, 0.4317], ["Si", 0.6667, 0.1667, 0.4317], ["Si", 0.8333, 0.5, 0.4317], ["Si", 0.0, 0.8333, 0.4317], ["Si", 0.0, 0.3333, 0.4317], ["C", 1.0, 0.5, 0.4182], ["C", 0.1667, 0.8333, 0.4182], ["C", 0.0, 0.0, 0.4182], ["C", 0.1667, 0.3333, 0.4182], ["C", 0.3333, 0.6667, 0.4182], ["C", 0.3333, 0.1667, 0.4182], ["C", 0.5, 0.5, 0.4182], ["C", 0.6667, 0.8333, 0.4182], ["C", 0.5, 1.0, 0.4182], ["C", 0.6667, 0.3333, 0.4182], ["C", 0.8333, 0.6667, 0.4182], ["C", 0.8333, 0.1667, 0.4182], ["Si", 1.0, 0.5, 0.377], ["Si", 0.1667, 0.8333, 0.377], ["Si", 0.0, 0.0, 0.377], ["Si", 0.1667, 0.3333, 0.377], ["Si", 0.3333, 0.6667, 0.377], ["Si", 0.3333, 0.1667, 0.377], ["Si", 0.5, 0.5, 0.377], ["Si", 0.6667, 0.8333, 0.377], ["Si", 0.5, 1.0, 0.377], ["Si", 0.6667, 0.3333, 0.377], ["Si", 0.8333, 0.6667, 0.377], ["Si", 0.8333, 0.1667, 0.377], ["C", 0.1667, 0.6667, 0.3632], ["C", 0.3333, 0.0, 0.3632], ["C", 0.1667, 0.1667, 0.3632], ["C", 0.3333, 0.5, 0.3632], ["C", 0.5, 0.8333, 0.3632], ["C", 0.5, 0.3333, 0.3632], ["C", 0.6667, 0.6667, 0.3632], ["C", 0.8333, 0.0, 0.3632], ["C", 0.6667, 0.1667, 0.3632], ["C", 0.8333, 0.5, 0.3632], ["C", 0.0, 0.8333, 0.3632], ["C", 0.0, 0.3333, 0.3632], ["H", 0.1667, 0.6667, 0.34], ["H", 0.3333, 0.0, 0.34], ["H", 0.1667, 0.1667, 0.34], ["H", 0.3333, 0.5, 0.34], ["H", 0.5, 0.8333, 0.34], ["H", 0.5, 0.3333, 0.34], ["H", 0.6667, 0.6667, 0.34], ["H", 0.8333, 0.0, 0.34], ["H", 0.6667, 0.1667, 0.34], ["H", 0.8333, 0.5, 0.34], ["H", 0.0, 0.8333, 0.34], ["H", 0.0, 0.3333, 0.34], ["Si", 0.0021, 0.5036, 0.0007], ["Si", 0.1632, 0.8316, 0.0004], ["Si", 0.0018, 0.0026, 0.9996], ["Si", 0.1669, 0.335, 0.9994], ["Si", 0.335, 0.6737, 0.0006], ["Si", 0.3337, 0.1697, 0.9991], ["Si", 0.5005, 0.5049, 0.9997], ["Si", 0.6669, 0.8306, 0.9997], ["Si", 0.5024, 0.9996, 0.0004], ["Si", 0.6706, 0.335, 0.0013], ["Si", 0.8313, 0.6639, 0.0018], ["Si", 0.8347, 0.1674, 0.9981], ["C", 0.1669, 0.6685, 0.0145], ["C", 0.3332, 0.0006, 0.0122], ["C", 0.1686, 0.1689, 0.0136], ["C", 0.3331, 0.5029, 0.0128], ["C", 0.5037, 0.8356, 0.0142], ["C", 0.5014, 0.3364, 0.0126], ["C", 0.6664, 0.6668, 0.0145], ["C", 0.8329, 0.0002, 0.0125], ["C", 0.6683, 0.1667, 0.0133], ["C", 0.8354, 0.4999, 0.0149], ["C", 0.999, 0.8345, 0.0135], ["C", 0.9996, 0.3346, 0.0128], ["Si", 0.1665, 0.6667, 0.0551], ["Si", 0.333, 0.9999, 0.0542], ["Si", 0.1671, 0.167, 0.0545], ["Si", 0.3331, 0.5003, 0.0543], ["Si", 0.501, 0.8338, 0.0549], ["Si", 0.5, 0.3341, 0.0543], ["Si", 0.6663, 0.6667, 0.055], ["Si", 0.8329, 1.0, 0.0541], ["Si", 0.6675, 0.1664, 0.0546], ["Si", 0.8338, 0.4997, 0.0553], ["Si", 0.9998, 0.8338, 0.0547], ["Si", 0.9995, 0.3333, 0.0543], ["C", 0.1667, 0.5, 0.0683], ["C", 0.3333, 0.8333, 0.0683], ["C", 0.1667, 1.0, 0.0683], ["C", 0.3333, 0.3333, 0.0683], ["C", 0.5, 0.6667, 0.0683], ["C", 0.5, 0.1667, 0.0683], ["C", 0.6667, 0.5, 0.0683], ["C", 0.8333, 0.8333, 0.0683], ["C", 0.6667, 1.0, 0.0683], ["C", 0.8333, 0.3333, 0.0683], ["C", 0.0, 0.6667, 0.0683], ["C", 0.0, 0.1667, 0.0683], ["Si", 0.1667, 0.5, 0.1095], ["Si", 0.3333, 0.8333, 0.1095], ["Si", 0.1667, 1.0, 0.1095], ["Si", 0.3333, 0.3333, 0.1095], ["Si", 0.5, 0.6667, 0.1095], ["Si", 0.5, 0.1667, 0.1095], ["Si", 0.6667, 0.5, 0.1095], ["Si", 0.8333, 0.8333, 0.1095], ["Si", 0.6667, 1.0, 0.1095], ["Si", 0.8333, 0.3333, 0.1095], ["Si", 0.0, 0.6667, 0.1095], ["Si", 0.0, 0.1667, 0.1095], ["C", 0.1667, 0.6667, 0.1232], ["C", 0.3333, 0.0, 0.1232], ["C", 0.1667, 0.1667, 0.1232], ["C", 0.3333, 0.5, 0.1232], ["C", 0.5, 0.8333, 0.1232], ["C", 0.5, 0.3333, 0.1232], ["C", 0.6667, 0.6667, 0.1232], ["C", 0.8333, 0.0, 0.1232], ["C", 0.6667, 0.1667, 0.1232], ["C", 0.8333, 0.5, 0.1232], ["C", 0.0, 0.8333, 0.1232], ["C", 0.0, 0.3333, 0.1232], ["Si", 0.1667, 0.6667, 0.1643], ["Si", 0.3333, 0.0, 0.1643], ["Si", 0.1667, 0.1667, 0.1643], ["Si", 0.3333, 0.5, 0.1643], ["Si", 0.5, 0.8333, 0.1643], ["Si", 0.5, 0.3333, 0.1643], ["Si", 0.6667, 0.6667, 0.1643], ["Si", 0.8333, 0.0, 0.1643], ["Si", 0.6667, 0.1667, 0.1643], ["Si", 0.8333, 0.5, 0.1643], ["Si", 0.0, 0.8333, 0.1643], ["Si", 0.0, 0.3333, 0.1643], ["C", 1.0, 0.5, 0.1779], ["C", 0.1667, 0.8333, 0.1779], ["C", 0.0, 0.0, 0.1779], ["C", 0.1667, 0.3333, 0.1779], ["C", 0.3333, 0.6667, 0.1779], ["C", 0.3333, 0.1667, 0.1779], ["C", 0.5, 0.5, 0.1779], ["C", 0.6667, 0.8333, 0.1779], ["C", 0.5, 1.0, 0.1779], ["C", 0.6667, 0.3333, 0.1779], ["C", 0.8333, 0.6667, 0.1779], ["C", 0.8333, 0.1667, 0.1779], ["Si", 1.0, 0.5, 0.219], ["Si", 0.1667, 0.8333, 0.219], ["Si", 0.0, 0.0, 0.219], ["Si", 0.1667, 0.3333, 0.219], ["Si", 0.3333, 0.6667, 0.219], ["Si", 0.3333, 0.1667, 0.219], ["Si", 0.5, 0.5, 0.219], ["Si", 0.6667, 0.8333, 0.219], ["Si", 0.5, 1.0, 0.219], ["Si", 0.6667, 0.3333, 0.219], ["Si", 0.8333, 0.6667, 0.219], ["Si", 0.8333, 0.1667, 0.219], ["C", 0.1667, 0.6667, 0.2328], ["C", 0.3333, 0.0, 0.2328], ["C", 0.1667, 0.1667, 0.2328], ["C", 0.3333, 0.5, 0.2328], ["C", 0.5, 0.8333, 0.2328], ["C", 0.5, 0.3333, 0.2328], ["C", 0.6667, 0.6667, 0.2328], ["C", 0.8333, 0.0, 0.2328], ["C", 0.6667, 0.1667, 0.2328], ["C", 0.8333, 0.5, 0.2328], ["C", 0.0, 0.8333, 0.2328], ["C", 0.0, 0.3333, 0.2328], ["H", 0.1667, 0.6667, 0.256], ["H", 0.3333, 0.0, 0.256], ["H", 0.1667, 0.1667, 0.256], ["H", 0.3333, 0.5, 0.256], ["H", 0.5, 0.8333, 0.256], ["H", 0.5, 0.3333, 0.256], ["H", 0.6667, 0.6667, 0.256], ["H", 0.8333, 0.0, 0.256], ["H", 0.6667, 0.1667, 0.256], ["H", 0.8333, 0.5, 0.256], ["H", 0.0, 0.8333, 0.256], ["H", 0.0, 0.3333, 0.256], ["O", 0.9805, 0.48, 0.6318], ["O", 0.6563, 0.8081, 0.9638], ["Si", 0.338, 0.4402, 0.8115], ["O", 0.1621, 0.8164, 0.7804], ["Zr", 0.149, 0.6283, 0.655], ["O", 0.8459, 0.7402, 0.694], ["Zr", 0.4917, 0.4459, 0.7469], ["O", 0.8421, 0.1678, 0.9617], ["O", 0.559, 0.6889, 0.7461], ["Si", 0.3619, 0.189, 0.9285], ["Si", 0.3254, 0.8378, 0.7769], ["Zr", 0.7683, 0.2808, 0.6581], ["O", 0.9375, 0.4851, 0.8079], ["O", 0.5825, 0.1765, 0.6787], ["O", 0.3306, 0.8306, 0.874], ["O", 0.8054, 0.9962, 0.7342], ["O", 0.2593, 0.3155, 0.8363], ["Si", 0.0628, 0.7958, 0.7518], ["O", 0.6751, 0.182, 0.7314], ["O", 0.336, 0.178, 0.9637], ["O", 0.1034, 0.9333, 0.8869], ["O", 0.6178, 0.0045, 0.9109], ["O", 0.9941, 0.6201, 0.7445], ["O", 0.6733, 0.6319, 0.9194], ["Zr", 0.3905, 0.7266, 0.8454], ["O", 0.1404, 0.3129, 0.6323], ["O", 0.024, 0.0232, 0.6869], ["O", 0.7462, 0.5253, 0.8408], ["O", 0.0007, 0.0014, 0.6306], ["O", 0.9567, 0.6494, 0.9191], ["O", 0.0389, 0.715, 0.8417], ["O", 0.1623, 0.8161, 0.6348], ["O", 0.2245, 0.4884, 0.7995], ["O", 0.7059, 0.5556, 0.7375], ["Si", 0.0744, 0.6685, 0.9443], ["O", 0.2854, 0.6934, 0.7557], ["O", 0.9311, 0.826, 0.7568], ["Si", 0.2399, 0.4078, 0.6961], ["O", 0.2563, 0.5676, 0.6873], ["O", 0.8412, 0.1745, 0.6296], ["O", 0.0249, 0.3092, 0.8996], ["O", 0.4544, 0.2662, 0.7284], ["O", 0.2395, 0.2187, 0.9134], ["O", 0.8795, 0.3889, 0.6931], ["Zr", 0.0772, 0.5132, 0.7765], ["O", 0.5256, 0.9974, 0.6317], ["Zr", 0.2562, 0.3692, 0.8771], ["Zr", 0.6148, 0.1673, 0.9329], ["O", 0.3335, 0.6811, 0.6325], ["O", 0.1464, 0.8135, 0.9645], ["Zr", 0.7501, 0.0058, 0.8763], ["O", 0.5184, 0.4983, 0.6326], ["O", 0.468, 0.4658, 0.8797], ["O", 0.3214, 0.0729, 0.6839], ["O", 0.7961, 0.344, 0.9128], ["O", 0.1984, 0.6973, 0.9202], ["O", 0.5067, 0.5237, 0.9637], ["Zr", 0.588, 0.923, 0.6652], ["O", 0.8314, 0.6763, 0.6315], ["O", 0.649, 0.324, 0.6298], ["Zr", 0.8593, 0.1973, 0.724], ["O", 0.8286, 0.7639, 0.874], ["O", 0.515, 0.0017, 0.9645], ["Zr", 0.77, 0.7993, 0.731], ["O", 0.5926, 0.7486, 0.6886], ["Zr", 0.1201, 0.7575, 0.8814], ["Zr", 0.7449, 0.5057, 0.9339], ["Zr", 0.6344, 0.6156, 0.8584], ["Si", 0.9524, 0.9283, 0.8808], ["Zr", 0.0132, 0.1689, 0.9386], ["O", 0.1631, 0.8959, 0.7251], ["O", 0.3368, 0.1754, 0.6301], ["Zr", 0.679, 0.6496, 0.6595], ["O", 0.2516, 0.5438, 0.8653], ["O", 0.4759, 0.5875, 0.8263], ["Si", 0.9087, 0.5488, 0.8375], ["O", 0.9881, 0.3419, 0.7537], ["O", 0.3412, 0.7036, 0.9661], ["O", 0.0085, 0.5237, 0.9644], ["O", 0.7904, 0.2017, 0.866], ["O", 0.9317, 0.027, 0.8564], ["O", 0.3776, 0.8163, 0.8081], ["O", 0.8918, 0.9908, 0.9081], ["Zr", 0.465, 0.0868, 0.7205], ["O", 0.3893, 0.0514, 0.9211], ["O", 0.4107, 0.3929, 0.7859], ["Zr", 0.9961, 0.1451, 0.6579], ["Zr", 0.1195, 0.9119, 0.6819], ["O", 0.6623, 0.8245, 0.6332], ["Zr", 0.4591, 0.2756, 0.6636], ["Zr", 0.4116, 0.8333, 0.9307], ["O", 0.8201, 0.6412, 0.9671], ["Zr", 0.8492, 0.5531, 0.7082], ["O", 0.0527, 0.6854, 0.6848], ["O", 0.0696, 0.2893, 0.695], ["O", 0.9521, 0.4871, 0.8677], ["O", 0.6847, 0.3341, 0.9657], ["O", 0.0072, 0.0179, 0.9643], ["O", 0.4783, 0.6978, 0.9197], ["Si", 0.8977, 0.3381, 0.8863], ["O", 0.3216, 0.4653, 0.7278], ["O", 0.5341, 0.313, 0.9221], ["O", 0.7847, 0.0948, 0.6789], ["O", 0.1548, 0.3258, 0.9641], ["Si", 0.5777, 0.6669, 0.9418], ["O", 0.3379, 0.3584, 0.6791], ["O", 0.6648, 0.4677, 0.6787], ["Zr", 0.4112, 0.6994, 0.721], ["O", 0.4312, 0.9763, 0.7583], ["O", 0.4442, 0.8818, 0.6985], ["O", 0.6004, 0.8139, 0.8588]]}, "definitions": "The barrier for holes is the channel's valence edge less the insulator's, and that for electrons is the insulator's conduction edge less the channel's. By our own rule, the glass's valence edge passes over one filled level for every 20 anions, which in oxides usually puts it 0.2 to 0.7 eV under the highest, and with nitrogen can put it further. Its conduction edge passes over up to as many empty levels that are spread over fewer than ten atoms.", "run_times": ["r²SCAN and HSE06 on the channel's crystal (8 atoms): 8 s on 16 vCPUs (Intel Xeon).", "melt, quench and vibrations of the glass with PET-MAD, 6 runs (102 atoms): 1,764 to 1,959 s each on 4 vCPUs (AMD EPYC).", "r²SCAN relaxation of the glass in the DFT code, 6 runs (102 atoms): 129 to 312 s each on 16 vCPUs (AMD EPYC, Intel Xeon).", "levels of the glass in the DFT code, once with HSE06 and twice with dielectric-dependent PBE0, 6 runs (102 atoms): 191 to 314 s each on 16 vCPUs (AMD EPYC, Intel Xeon).", "melt and quench of the insulator on the channel with PET-MAD, 10 runs (279 atoms): 809 to 1,711 s each on 16 vCPUs (AMD EPYC, Intel Xeon).", "r²SCAN relaxation of the stack in the DFT code, 10 runs (375 atoms): 168 to 806 s each on 16 vCPUs (AMD EPYC, Intel Xeon)."]}